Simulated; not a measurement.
{"formula": "GdPt3", "space_group": "Pm-3m", "property": "phonon-limited electrical resistivity", "method": {"name": "Harmonic phonons and their coupling to each spin's electrons by linear response in PBEsol, without spin–orbit coupling, and then the Boltzmann equation with the spins held in the ground state's order, whose result our own script scales to the converged plasma energies", "program": "dft", "known_error": "It leaves out magnons and disorder of the spins, and in our tests it gave 0.24 to 0.79 times the measured resistivities of seven magnets that are ordered at 300 K, and Fe's current a polarisation of 21%, against 77% measured in a film (arXiv:2412.20531), but no crystal in those tests has f electrons among its bands."}, "notes": ["The mesh of phonons stands for a supercell 12 Å wide.", "Magnons and disorder of the spins are left out. They add to the resistivity and mix the two spins' currents, the more so the nearer the ordering temperature is, which isn't calculated here. PBEsol treats the f electrons of Gd as ordinary band electrons, which is wrong where they are nearly localised. Spin–orbit coupling, which mixes the spins, is left out too, and may matter with Pt.", "A magnet's phonons are interpolated plainly, with no correction from the mesh for the Fermi surface, which can put λ a fifth or more off.", "These numbers are for spins that are held in order, which can itself make directions differ. If the real crystal orders only below 300 K, or not at all, then at 300 K its current isn't polarised, and any disordered moments may scatter more than the phonons do.", "It's in PBEsol since we don't run r²SCAN's linear response on magnets.", "The remaining notes are on the crystal's structure and ground state.", "A non-collinear magnetic order, of which none was calculated, may be lower.", "r²SCAN can choose the wrong magnetic order in a metal."], "caution": "Some of these results are doubtful; see the notes after them.", "structure": {"cell": {"a": 4.119}, "sites": [["Gd", "1a", 0, 0, 0], ["Pt", "3c", 0, 0.5, 0.5]], "relaxed_in": "r²SCAN", "starting_structure": "a measured one from the Crystallography Open Database"}, "values": {"resistivity_300K_microohm_cm": 14, "current_weighted_mean_free_path_300K_nm": 11, "size_of_the_currents_spin_polarisation_percent": 0, "carriers_by_spin": {"each": {"plasma_energy_eV": 3.5, "states_at_fermi_level_per_eV_per_atom": 0.38, "electron_phonon_coupling_lambda": 0.26, "transport_electron_phonon_coupling": 0.29}}}, "ground_state": {"method": "r²SCAN", "program": "dft", "energy_above_hull_meV_per_atom": 0, "magnetic_order": "antiferromagnetic"}, "notes_on_the_results": {"notes": ["The values aren't for the structure given, but for the one to which it relaxes again in PBEsol, where its volume is 2.8% smaller. The moments within its atoms' spheres are 1% below the ground state's.", "The two spins conduct alike along every direction, so the current isn't polarised.", "Any mean free path isn't scaled to the converged plasma energies, and its convergence wasn't checked. With an eighth of the points on the mesh for the Fermi surface, the resistivity differs by 4%. For any spin that carries much of the current, the full mesh's density of states is within 3% of the converged one. The phonons' own mesh wasn't refined."]}, "run_times": {"this_property": ["PBEsol single point, 2 runs (8 atoms, spin-polarised): 6 s (4×4×4 k-mesh) and 7 s (9×9×9 k-mesh) on 4 vCPUs.", "PBEsol relaxation (8 atoms, 7×7×7 k-mesh, spin-polarised, 5 steps): 22 s on 4 vCPUs (Intel Xeon Platinum 8259CL).", "PBEsol DFPT electron–phonon coupling with its ground state and Boltzmann resistivity (8 atoms, 6×6×6 k-mesh, 2×2×2 q-mesh, 18×18×18 fine k- and q-mesh, spin-polarised): 18 min on 60 vCPUs (Intel Xeon).", "Together these used 18 vCPU-hours."]}}